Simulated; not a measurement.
{"formula": "ScAg6Si2", "space_group": "P4/mmm", "property": "electric field gradients and quadrupole couplings", "method": {"name": "r²SCAN", "program": "dft", "known_error": "In our tests on 74 crystals, 83 quadrupole couplings of various elements lay typically 10% from the measured ones, and within 25% four times in five, though small ones can be far off."}, "notes": ["The gradients are for atoms at rest. Vzz is the tensor's principal value of largest size. A coupling is the size of eQVzz/h, for the isotope's tabulated quadrupole moment Q (Stone, IAEA, INDC(NDS)-0833, 2021). A site's number counts its element's sites in the structure's order."], "caution": "Some of these results are doubtful; see the notes after them.", "values": {"sites": {"Sc": {"Vzz_1e21_V_per_m2": 0.79, "asymmetry": 0.0, "Vzz_axis": "along c", "isotope": "45Sc", "quadrupole_coupling_size_MHz": 4.21, "highest_NQR_line_MHz": 0.902}, "Ag1": {"Vzz_1e21_V_per_m2": -0.36, "asymmetry": 0.0}, "Ag2": {"Vzz_1e21_V_per_m2": 1.89, "asymmetry": 0.0}, "Ag3": {"Vzz_1e21_V_per_m2": 0.64, "asymmetry": 0.95}, "Si": {"Vzz_1e21_V_per_m2": -0.2, "asymmetry": 0.0}}}, "structure": {"cell": {"a": 4.025, "c": 9.655}, "sites": [["Sc", "1a", 0, 0, 0], ["Ag", "1b", 0, 0, 0.5], ["Ag", "1d", 0.5, 0.5, 0.5], ["Ag", "4i", 0, 0.5, 0.2772], ["Si", "2h", 0.5, 0.5, 0.1157]], "relaxed_in": "r²SCAN", "starting_structure": "a guess, made by putting other elements into a known structure and scaling its cell"}, "ground_state": {"method": "r²SCAN", "program": "dft", "energy_above_hull_meV_per_atom": 82, "magnetic_order": "none"}, "notes_on_the_results": {"notes": ["At Ag1, Ag2, Ag3 and Si, a coarser mesh of k-points may change the gradient by up to a quarter, or by 0.04 × 10²¹ V/m² where it is small.", "Where the asymmetry is near 1, Vzz's sign and axis say little."]}, "run_times": {"this_property": ["r²SCAN single point with electric field gradients (9 atoms, 2,400 k-points): 13 s on 16 vCPUs (AMD EPYC).", "r²SCAN single point with electric field gradients (9 atoms, 1,210 k-points): 28 s on 4 vCPUs (AMD EPYC).", "Together these used 5.3 vCPU-minutes."]}}